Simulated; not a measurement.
{"formula": "RaCu2O2", "space_group": "I4_1/amd", "property": "refractive index and optical absorption", "method": {"name": "r²SCAN by independent particles, moved to HSE06's gap, without excitons, local fields, phonons or spin–orbit coupling", "program": "dft", "known_error": "In our tests on 54 crystals with direct gaps over 1.2 eV, it missed the refractive index measured below the gap by 3% on average, while Abbe numbers were about a quarter too high, and absorption near the edge was often only half the measured."}, "notes": ["The onsets share the error of HSE06's gap. In our tests on 80 compounds of Cu or Ag, HSE06 missed the measured gap by 0.35 eV on average, and was usually too narrow.", "The remaining notes are on the crystal's structure and ground state.", "Nearly all the compounds of Ra from which the hull is built are copies of like elements' compounds, so a missing competing phase is likelier than usual.", "r²SCAN puts Cu's and Ag's filled d levels too high, so such a compound's gap is typically 0.8 to 1.5 eV too narrow, and can close."], "structure": {"origin_choice": 2, "cell": {"a": 5.858, "c": 10.182}, "sites": [["Ra", "4a", 0, 0.75, 0.125], ["Cu", "8d", 0, 0, 0.5], ["O", "8e", 0, 0.25, 0.1431]], "relaxed_in": "r²SCAN", "starting_structure": "a guess, made by putting other elements into another crystal's structure, with its cell estimated from like compounds, by learned potentials and a fit to DFT's volumes"}, "values": {"refractive_index_at_long_wavelengths": 2.22, "electronic_permittivity": 4.91, "refractive_index_at_589_nm": 2.34, "refractive_index_at_589_nm_by_polarisation": {"across c": 2.35, "along c": 2.31}, "birefringence_at_long_wavelengths": 0.028, "birefringence_at_589_nm": 0.043, "abbe_number": null, "onset_of_direct_absorption_at_1_per_μm_eV": 2.85, "onset_above_band_gap_eV": 0.25, "onset_of_direct_absorption_at_10_per_μm_eV": 3.76, "direct_absorption_at_589_nm_per_μm": 0, "efficiency_of_an_ideal_solar_cell_0.5_μm_thick_by_direct_absorption_percent": 5.6}, "ground_state": {"method": "r²SCAN", "program": "dft", "energy_above_hull_meV_per_atom": 0, "magnetic_order": "none"}, "notes_on_the_results": {"notes": ["Every transition is moved up by 0.96 eV, which makes the least direct gap 2.60 eV, as in HSE06. That is also its band gap.", "The transition across r²SCAN's least direct gap, at Γ, is forbidden or nearly so: its Kane energy 2|p|²/m is under 0.01 eV. The first transition at that point whose mean Kane energy is 1 eV or more lies 0.91 eV higher.", "Some polarisation reaches 1 per μm at 2.82 eV, and at 3.47 eV all of them do, a spread of 0.65 eV. By axis, it is first reached at 2.82 eV across c and 3.47 eV along c.", "Up to 10 eV, the mean ε₂, smoothed by 0.1 eV, has a peak of 7.4 at 5.0 eV.", "The mean index rises by 0.1151 from 656 to 486 nm, for an Abbe number of 11.7, which doesn't count, since the crystal absorbs at or near those wavelengths.", "Sunlight (AM1.5G) offers 5.0 mA/cm² above the band gap of 2.60 eV, of which a film 500 nm thick on a mirror, with no reflection at its front, absorbs 2.7. With only the radiative loss of a perfect absorber with that gap, a film's efficiency would be 5.6%."]}, "run_times": {"this_property": ["HSE06 single point with band energies (10 atoms, 75 k-points, bands at 4 k-points): 39 s on 16 vCPUs (Intel Xeon).", "r²SCAN single point with independent-particle optics, 2 runs (10 atoms, 5×5×5 k-mesh): 10 s (1 k-point for the optics, 26 empty bands) and 76 s (46 empty bands, k·p interpolation between the k-points) on 4 vCPUs (AMD EPYC).", "Together these used 16 vCPU-minutes."]}}